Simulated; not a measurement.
{"formula": "SrIrIn3", "space_group": "Imma", "property": "Bader charges", "method": {"name": "r²SCAN, with Bader's analysis of the density", "program": "our DFT code", "known_error": "In our tests on over 100 crystals, our DFT code's and VASP's mean charges of an element differed by 0.01 e in the median, and by about 0.3 e at most, in perchlorates, where our DFT code's match a calculation with all the electrons."}, "notes": ["Sites are numbered by element in the order of the structure's list, and are given only where an element's atoms differ by 0.05 e or more.", "A Bader charge is not an oxidation state: in a salt it's usually smaller, and in an alloy it also counts how the atoms share the space.", "Our own script averages the atoms' charges, and gives any maximum of the density on a bond between two like atoms of a non-metal or metalloid to those atoms.", "Electrons between the atoms, as in an electride, count as an atom's unless the density has a maximum there.", "The values leave out spin–orbit coupling."], "values": {"mean_charges_e": {"Sr": 1.35, "Ir": -1.42, "In": 0.02}, "charges_of_unlike_sites_e": {"In1": -0.02, "In2": 0.04}, "mean_basin_volumes_Å3": {"Sr": 23.4, "Ir": 27.2, "In": 28.7}}, "structure": {"cell": {"a": 7.189, "b": 10.349, "c": 7.35}, "sites": [["Sr", "4e", 0, 0.25, 0.4222], ["Ir", "4a", 0, 0, 0], ["In", "4e", 0, 0.25, 0.9387], ["In", "8g", 0.25, 0.5317, 0.25]], "relaxed_in": "r²SCAN", "starting_structure": "a guess, made by putting other elements into a known structure and scaling its cell"}, "ground_state": {"method": "r²SCAN", "program": "our DFT code", "energy_above_hull_meV_per_atom": 139, "magnetic_order": "none"}, "notes_on_the_results": {"notes": ["The remaining notes are on the crystal's structure and ground state.", "Another structure of this formula, one from Alexandria in space group Pnma, lies 120 meV per atom below the crystal."]}, "run_times": {"this_property": ["Our DFT code, r²SCAN single point with Bader charges (10 atoms, 7×7×7 k-mesh): 60 s on 4 vCPUs (Intel Xeon)."]}}